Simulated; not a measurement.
{"formula": "RbLiHgF4", "space_group": "P2_1/m", "property": "band gap", "method": {"name": "HSE06, without phonons or spin–orbit coupling, but for the values that name the coupling", "program": "dft"}, "notes": ["The change that spin–orbit coupling makes to the gap is from HSE06 made self-consistent with it.", "Coordinates of k are in the reciprocal axes of the conventional cell."], "structure": {"cell": {"a": 5.413, "b": 5.637, "c": 7.239, "beta": 101.37}, "sites": [["Rb", "2e", 0.1951, 0.25, 0.0838], ["Li", "2e", 0.3615, 0.25, 0.6919], ["Hg", "2e", 0.8137, 0.25, 0.5389], ["F", "2e", 0.3946, 0.25, 0.4482], ["F", "2e", 0.6805, 0.25, 0.8292], ["F", "4f", 0.136, 0.0071, 0.7074]], "relaxed_in": "r²SCAN", "starting_structure": "a calculated one from the Alexandria database"}, "values": {"band_gap_eV": 4.51, "gap_type": "direct", "valence_top_at": "Γ", "conduction_bottom_at": "Γ", "least_direct_gap_eV": 4.51, "band_gap_with_spin_orbit_eV": 4.37, "least_direct_gap_with_spin_orbit_eV": 4.37}, "ground_state": {"method": "r²SCAN", "program": "dft", "energy_above_hull_meV_per_atom": 45, "band_gap_eV": 3.18, "band_gap_with_spin_orbit_eV": 3.03, "magnetic_order": "none"}, "notes_on_the_results": {"notes": ["The valence bands are as high at a point near k = (0.25, 0.33, −0.05), to within 0.01 eV."], "on_the_method": {"known_error": "In our tests on ten ionic halides to which it gave 4 to 6 eV, HSE06 was 1.1 to 2.6 eV narrower than the measured band gap."}}, "run_times": {"this_property": ["HSE06 single point with band energies, 2 runs (14 atoms): 10 s (18 k-points, bands at 1 k-point) and 14 s (24 k-points, bands at 6 k-points) on 16 vCPUs (Intel Xeon).", "HSE06+SOC single point with band energies (14 atoms, 18 k-points, bands at 1 k-point): 80 s on 16 vCPUs (Intel Xeon).", "Together these used 28 vCPU-minutes."]}}